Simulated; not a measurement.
{"formula": "Fe2Ni3Rh3", "space_group": "Pmmm", "property": "magnetic moments under pressure", "method": {"name": "r²SCAN, from cells of slightly less and more volume with the shape and atoms relaxed, at 0 K", "program": "dft", "known_error": "In our tests of r²SCAN on three strongly magnetic metals, the net moment's fall with pressure was within 12% of the measured one in two of them, but three times too small in YFe₂, and in 29 crystals whose d ln m/d ln V was 1 or more, another meta-GGA found no magnetic order in half, and typically differed by a factor of two in the rest."}, "notes": ["The remaining notes are on the crystal's structure and ground state.", "r²SCAN puts the magnetic metals Cr, Fe and Co too low in energy beside many of their compounds, so one that has been made can seem unstable, most of all where that element is among its competing phases.", "r²SCAN can give a metal moments that are too large, or that the real one lacks, and can choose the wrong order."], "caution": "The crystal's structure or ground state is in some doubt; see the notes after the results.", "values": {"log_moment_slope_with_log_volume": 0.66, "hydrostatic_bulk_modulus_GPa": 218}, "structure": {"cell": {"a": 3.703, "b": 3.726, "c": 7.156}, "sites": [["Fe", "2q", 0, 0, 0.2448], ["Ni", "1e", 0, 0.5, 0], ["Ni", "2t", 0.5, 0.5, 0.2439], ["Rh", "1b", 0.5, 0, 0], ["Rh", "1d", 0.5, 0, 0.5], ["Rh", "1g", 0, 0.5, 0.5]], "relaxed_in": "r²SCAN", "starting_structure": "a calculated one from the Alexandria database"}, "ground_state": {"method": "r²SCAN", "program": "dft", "energy_above_hull_meV_per_atom": 20, "magnetic_order": "ferromagnetic"}, "notes_on_the_results": {"notes": ["With 2% less and more volume (steps of 0.02 in ln V), and the shape and atoms relaxed, in the same magnetic order, the pressure changes by +4.56 and −4.15 GPa, which is a bulk modulus of 218 GPa. Each 1% of volume changes a by 0.35%, b by 0.35% and c by 0.30%.", "The integral of the spin density's size, which is 1.54 μB per atom, changes by −1.36% when squeezed and by +1.28% when stretched, so d ln m/d ln V is 0.66. The net moment changes by −0.133 and +0.124 μB per formula unit.", "The remaining notes are on the crystal's structure and ground state.", "The ground state leaves out spin–orbit coupling, which is strong on Rh, and can change or remove the moments, and with them the order and any gap."]}, "run_times": {"this_property": ["r²SCAN relaxation in a fixed cell, 8 runs (8 atoms, 900 k-points, spin-polarised): from 15 s (1 step) to 40 s (4 steps) on 16 vCPUs (Intel Xeon), summing to 3.8 min."]}}